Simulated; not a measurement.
{"formula": "PtSc6O12", "space_group": "R-3", "property": "dielectric response", "method": {"name": "PBEsol+U (U = 2.5 eV on Pt) perturbation theory, at 0 K", "program": "dft", "known_error": "In our tests of PBEsol on magnetic insulators, nearly all with a U, the electronic permittivity was typically 17% above the measured one (17 crystals, whose mean errors ran from 5 to 40%), and the static one typically 15% off, mostly too high, and at worst by about 43% (19, many measured at room temperature), but no tested crystal had a moment on a 4d or 5d metal."}, "notes": ["HSE06, or a U, can also open a gap in a crystal that is really a metal, and an insulator's response then doesn't apply to it.", "The remaining notes are on the crystal's structure and ground state.", "The ground state's two gaps alone don't show whether spin–orbit coupling has inverted the bands.", "Without a U, r²SCAN can turn an insulating oxide or halide with moments into a metal.", "r²SCAN can give a metal moments that are too large, or that the real one lacks, and can choose the wrong order."], "caution": "Some of these results are doubtful; see the notes after them.", "values": {"static_permittivity": null, "electronic_permittivity": null, "ionic_permittivity": null, "refractive_index": null, "principal_refractive_indices": null, "birefringence": null, "reflectance_below_the_gap": null, "electronic_polarisability_Å3_per_formula_unit": null, "static_permittivity_tensor": null, "electronic_permittivity_tensor": null, "born_charges_e": null, "infrared_active_frequencies_cm-1": null, "permittivity_that_each_adds": null, "other_optical_frequencies_cm-1": null, "highest_polar_longitudinal_frequency_cm-1": null}, "structure": {"cell": {"a": 9.249, "c": 8.728}, "sites": [["Pt", "3a", 0, 0, 0], ["Sc", "18f", 0.0341, 0.2491, 0.6408], ["O", "18f", 0.0268, 0.1909, 0.8818], ["O", "18f", 0.0256, 0.2174, 0.3954]], "relaxed_in": "r²SCAN", "starting_structure": "a calculated one from the Alexandria database"}, "ground_state": {"method": "r²SCAN", "program": "dft", "energy_above_hull_meV_per_atom": 73, "magnetic_order": "ferromagnetic"}, "notes_on_the_results": {"notes": ["No permittivity is given. In r²SCAN the gap is under 0.3 eV, so the crystal was relaxed again in PBEsol+U, with a U of 2.5 eV on Pt. These results are for that crystal, and the structure that is given is the one from which it began. The new cell is 1.4% smaller. In PBEsol+U the crystal has no gap, so it screens a steady field completely.", "The crystal has no gap in r²SCAN, and a separate run found one of 0.69 eV in HSE06. That gap is without spin–orbit coupling, which could narrow or close it.", "The remaining notes are on the crystal's structure and ground state.", "The moments vanish in a run with spin–orbit coupling, so the magnetic order that is given may exist only without it."]}, "run_times": {"this_property": ["PBEsol+U single point, 12 runs (19 atoms, spin-polarised): from 9 s (3×3×3 k-mesh, light settings) to 46 s (54 k-points) on 4 vCPUs (Intel Xeon), summing to 4.8 min.", "PBEsol+U single point (19 atoms, 8×8×8 k-mesh, spin-polarised): 28 s on 16 vCPUs (Intel Xeon).", "PBEsol+U search for the lowest filling of the orbitals, 2 runs (19 atoms, 3×3×3 k-mesh, spin-polarised, light settings): 11 to 98 s each on 4 vCPUs (Intel Xeon).", "PBEsol+U relaxation (19 atoms, 160 k-points, spin-polarised, 6 steps): 24 s on 16 vCPUs (Intel Xeon).", "PBEsol+U single point with band energies, 3 runs (19 atoms, 8×8×8 k-mesh, spin-polarised): from 27 s (bands at 38 k-points) to 48 s (bands at 200 k-points) on 16 vCPUs (Intel Xeon), summing to 1.8 min.", "Together these used 69 vCPU-minutes."]}}